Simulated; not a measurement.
{"material": "amorphous SiO₂/largely crystalline HfO₂ with an oxide layer of 50% Mg and 50% W, at 3.6×10¹⁴ cations/cm²", "family": "thinner and thicker dipole layers between amorphous silica and largely crystalline hafnia", "design": {"dopant": "Mg", "codopant": "W", "share": 50, "cations": 4}, "added_cations_1e14_per_cm2": {"Mg": 1.81, "W": 1.81}, "method": "Learned potentials made this structure. NEP89 quenched the two films, and PET-MAD relaxed them, and then, with every mass set to 25 u, melted the middle of the stack at 5000 K, held it at 3200 K for 4.5 ps, cooled it to 1400 K in 9 ps and then to 100 K, and relaxed it. r²SCAN at 500 eV (PAW, Γ point, dipole correction) then relaxed it for up to 12 steps, towards 0.12 eV/Å. Atoms tagged 0 stayed where the potentials put them, and those tagged 2 moved as one body. The undoped stacks' and crystalline oxides' values were calculated beforehand in the DFT code, with the same PAW files. A threshold shift is the vacuum step of a blank, which is the same stack with a layer of HfO₂, less this stack's. The blank's layer has as many cations as this one. What HSE06 adds to the blank is taken from a blank with eight. No cell was tested for whether bonds still join the silica to the hafnia.", "check_against_measurements": "At this dose the method failed its check. With La, Al and Y, mean shifts from the blank were 0.165 V off, where predicting no shift gives 0.166, though the three came out in the measured order. From the stack with no layer, which wasn't the check's zero, they were 0.05 V off. The measured values were interpolated or scaled from other doses, and the other elements and quantities are unchecked at this one. Measured with Mg alone, in other stacks: −0.2 V (Ritzenthaler et al., ICICDT 2015) and −0.5 V (Sato et al., VLSI Symposium 2008), both at unknown doses. No measured shift was compared for W.", "limits": "There is no silicon channel, gate metal or fixed charge, and the layer was put at the interface by hand. The potentials have no explicit long-range electrostatics. PET-MAD's energies favour large dipoles more than r²SCAN's do, so it probably exaggerates differences between layers. The slab's free faces can set its gap. The melt's height is fixed by an assumed volume for each oxide, which the added thickness mostly repeats.", "note": "This is one small glass. Its step scatters from glass to glass by 0.6 to 1.2 V, depending on the layer, so only the mean of many is a prediction. A state's shares are as the DFT code divides it among the atoms, and another division would give other shares.", "zero_of_the_shifts": "The blank only adds HfO₂ to HfO₂, which should shift nothing, yet its vacuum step lies 0.21 ± 0.05 V from that of the stack with no layer, for an unknown cause. So the zero of these shifts is unsure by about that much, and those from the blank were mostly more negative than the measured ones.", "threshold_shift_of_all_cells_V": {"mean": -0.209, "standard_error": 0.069, "cells": 128, "mean_from_the_stack_with_no_layer": 0.004}, "r2SCAN": {"vacuum_step_hafnia_less_silica_eV": -0.021, "slab_gap_eV": 3.091, "highest_filled_state_shares": {"O": 0.95, "Si": 0.0, "Hf": 0.04, "W": 0.0, "Mg": 0.01}, "lowest_empty_state_shares": {"O": 0.38, "Si": 0.01, "Hf": 0.06, "W": 0.54, "Mg": 0.0}, "threshold_shift_V": -1.845, "largest_force_left_eV_per_angstrom": 0.106, "dopants": {"Mg": {"effective_coordination_number": 3.58, "oxygen_bond_angstrom": 1.971, "share_of_its_oxygens_on_Si": 0.29, "share_of_its_oxygens_on_Hf": 0.57}, "W": {"effective_coordination_number": 4.53, "oxygen_bond_angstrom": 1.84, "share_of_its_oxygens_on_Si": 0.2, "share_of_its_oxygens_on_Hf": 0.6}}, "Si_O_Si_bridges": 47, "oxygens_on_one_Si": 2, "O_O_bonds": 0}, "structure_from_the_learned_potentials": {"cell_angstrom": [10.5, 10.5, 28.0], "elements": "O Si O O Si Si O O O O O Si O Si O Si O O Si O O O O Si Si O Si O Si O Si O O O Si Si O O Si O O O Si O Si O Si Si Si O O O Si Si O O O Si O O O O O O O Si O O O O O O O O O Hf Hf O O O O O O O O Hf O O O O O O O Hf O O O O O O Hf Hf O O O O Hf O Hf Hf O O O Hf Hf O O O O Hf O O O Hf O Hf O O O Hf Hf Hf O Hf O Hf O Hf Hf Hf Hf O O Hf W O Mg O Mg O O O O O W O", "tags": "100000110010011000101101101111001010101110010001001100001110001000001010212211122222122112221212211112211111122111121221112122222222221111221111111111111111", "positions_angstrom": [[6.58, 9.766, 11.335], [5.124, 1.172, 6.185], [5.323, 3.706, 8.523], [8.865, 1.651, 5.888], [7.66, 2.62, 6.407], [10.136, 1.412, 6.858], [8.115, 1.149, 12.272], [3.699, 0.306, 10.607], [8.237, 4.099, 6.155], [4.528, 6.225, 8.529], [10.329, 8.417, 12.12], [8.641, 9.618, 8.015], [7.549, 8.554, 5.164], [3.928, 1.126, 12.001], [3.324, 2.589, 11.777], [0.167, 6.698, 8.549], [8.772, 8.165, 7.313], [3.753, 8.69, 8.99], [2.852, 9.986, 9.42], [9.89, 0.076, 7.737], [9.942, 4.172, 10.163], [5.523, 1.31, 12.469], [0.75, 8.021, 7.753], [9.579, 7.146, 11.496], [0.915, 9.539, 11.723], [2.434, 0.303, 8.049], [7.309, 8.61, 10.49], [8.435, 9.378, 9.597], [2.429, 3.534, 10.848], [3.344, 4.454, 9.936], [5.025, 7.752, 8.574], [9.002, 6.321, 5.345], [6.384, 1.712, 10.179], [10.246, 2.674, 7.887], [9.622, 1.539, 11.84], [6.013, 2.256, 8.72], [0.257, 0.456, 12.237], [3.163, 4.462, 7.126], [10.434, 2.782, 9.466], [1.496, 4.461, 11.794], [8.011, 7.486, 11.394], [3.552, 1.296, 5.805], [1.809, 5.321, 6.824], [3.55, 0.59, 13.475], [9.44, 5.14, 6.373], [1.423, 5.681, 8.377], [2.34, 0.419, 6.439], [10.381, 4.374, 11.732], [8.935, 7.883, 5.705], [7.305, 10.165, 7.291], [1.451, 9.594, 10.189], [9.93, 3.002, 12.495], [4.047, 4.688, 8.518], [1.264, 8.144, 6.204], [5.156, 1.198, 7.823], [0.493, 4.634, 6.103], [6.212, 7.855, 9.628], [6.733, 0.858, 11.501], [9.6, 1.616, 10.22], [9.471, 5.82, 7.851], [0.996, 1.225, 6.034], [10.416, 8.448, 5.3], [9.767, 5.748, 12.305], [2.024, 6.709, 5.957], [6.22, 2.295, 5.695], [6.49, 9.203, 6.242], [7.465, 2.416, 8.011], [5.609, 8.139, 7.098], [10.273, 7.014, 10.046], [2.268, 9.375, 5.917], [1.497, 2.6, 9.889], [5.518, 10.246, 5.508], [4.382, 5.046, 22.786], [5.383, 8.653, 19.105], [6.866, 10.295, 21.019], [8.341, 3.296, 22.406], [3.269, 9.724, 18.934], [4.706, 3.346, 14.266], [8.075, 3.124, 17.53], [1.617, 3.292, 21.02], [4.384, 8.544, 22.783], [6.864, 3.297, 21.023], [9.589, 3.304, 20.818], [4.385, 1.545, 22.783], [0.357, 3.425, 17.059], [5.752, 5.046, 21.313], [4.342, 10.298, 20.826], [5.278, 3.69, 16.943], [0.454, 5.096, 19.117], [1.617, 6.792, 21.022], [1.942, 1.54, 22.833], [9.636, 1.548, 22.772], [3.109, 5.032, 15.863], [0.503, 5.043, 21.305], [0.052, 1.663, 19.162], [7.196, 8.547, 22.834], [1.941, 5.04, 22.835], [7.888, 0.194, 18.244], [2.908, 7.903, 18.379], [2.087, 0.762, 15.438], [1.286, 1.512, 17.101], [0.506, 8.542, 21.303], [4.338, 6.798, 20.828], [5.467, 1.634, 19.194], [9.444, 8.622, 17.219], [8.453, 5.166, 19.016], [7.032, 4.864, 17.553], [3.632, 8.831, 15.164], [6.792, 7.072, 15.394], [0.507, 1.542, 21.302], [7.197, 1.545, 22.833], [3.229, 5.153, 18.724], [8.468, 7.486, 14.401], [9.805, 10.201, 18.538], [4.481, 6.78, 18.675], [1.942, 8.544, 22.834], [9.962, 0.806, 16.711], [6.866, 6.795, 21.024], [1.619, 10.293, 21.017], [1.801, 4.833, 17.404], [5.453, 6.321, 16.975], [8.214, 6.49, 16.922], [9.635, 5.048, 22.779], [9.627, 3.459, 18.719], [9.637, 8.544, 22.774], [8.342, 6.794, 22.407], [4.337, 3.301, 20.828], [9.589, 6.796, 20.818], [7.195, 5.045, 22.836], [3.087, 3.291, 22.412], [8.343, 10.294, 22.404], [5.754, 1.545, 21.312], [9.592, 10.296, 20.818], [3.089, 10.292, 22.409], [0.093, 8.433, 19.305], [9.686, 6.752, 18.544], [5.138, 6.259, 14.319], [6.082, 10.206, 17.487], [3.089, 6.792, 22.412], [5.755, 8.546, 21.311], [4.43, 3.247, 18.717], [5.718, 4.961, 19.202], [6.398, 0.995, 15.947], [9.947, 7.664, 15.651], [4.863, 4.752, 15.31], [0.437, 6.341, 16.854], [5.149, 1.463, 14.583], [1.51, 10.384, 18.215], [8.151, 1.458, 16.585], [2.692, 2.824, 17.82], [6.837, 4.876, 15.455], [4.103, 0.056, 17.456], [0.865, 8.842, 14.898], [6.413, 8.766, 16.227], [2.396, 9.747, 14.462], [2.196, 9.212, 12.64]]}, "structure_after_r2SCAN": {"cell_angstrom": [10.5, 10.5, 28.0], "elements": "O Si O O Si Si O O O O O Si O Si O Si O O Si O O O O Si Si O Si O Si O Si O O O Si Si O O Si O O O Si O Si O Si Si Si O O O Si Si O O O Si O O O O O O O Si O O O O O O O O O Hf Hf O O O O O O O O Hf O O O O O O O Hf O O O O O O Hf Hf O O O O Hf O Hf Hf O O O Hf Hf O O O O Hf O O O Hf O Hf O O O Hf Hf Hf O Hf O Hf O Hf Hf Hf Hf O O Hf W O Mg O Mg O O O O O W O", "tags": "100000110010011000101101101111001010101110010001001100001110001000001010212211122222122112221212211112211111122111121221112122222222221111221111111111111111", "positions_angstrom": [[6.56, 9.779, 11.345], [5.124, 1.172, 6.185], [5.323, 3.706, 8.523], [8.865, 1.651, 5.888], [7.66, 2.62, 6.407], [10.136, 1.412, 6.858], [8.05, 1.194, 12.274], [3.65, 0.293, 10.642], [8.237, 4.099, 6.155], [4.528, 6.225, 8.529], [10.264, 8.443, 12.09], [8.641, 9.618, 8.015], [7.549, 8.554, 5.164], [3.845, 1.127, 12.046], [3.329, 2.61, 11.746], [0.167, 6.698, 8.549], [8.772, 8.165, 7.313], [3.753, 8.69, 8.99], [2.837, 9.978, 9.436], [9.89, 0.076, 7.737], [9.926, 4.184, 10.154], [5.437, 1.274, 12.518], [0.75, 8.021, 7.753], [9.55, 7.152, 11.48], [0.872, 9.553, 11.73], [2.434, 0.303, 8.049], [7.293, 8.632, 10.497], [8.423, 9.388, 9.595], [2.411, 3.545, 10.843], [3.317, 4.461, 9.917], [5.025, 7.752, 8.574], [9.002, 6.321, 5.345], [6.332, 1.717, 10.194], [10.246, 2.674, 7.887], [9.56, 1.56, 11.839], [6.013, 2.256, 8.72], [0.197, 0.473, 12.221], [3.163, 4.462, 7.126], [10.412, 2.785, 9.472], [1.474, 4.473, 11.783], [7.984, 7.48, 11.373], [3.552, 1.296, 5.805], [1.809, 5.321, 6.824], [3.358, 0.694, 13.524], [9.44, 5.14, 6.373], [1.423, 5.681, 8.377], [2.34, 0.419, 6.439], [10.359, 4.386, 11.728], [8.935, 7.883, 5.705], [7.305, 10.165, 7.291], [1.434, 9.578, 10.198], [9.896, 3.018, 12.486], [4.047, 4.688, 8.518], [1.264, 8.144, 6.204], [5.156, 1.198, 7.823], [0.493, 4.634, 6.103], [6.209, 7.878, 9.618], [6.656, 0.873, 11.539], [9.55, 1.635, 10.215], [9.471, 5.82, 7.851], [0.996, 1.225, 6.034], [10.416, 8.448, 5.3], [9.742, 5.761, 12.294], [2.024, 6.709, 5.957], [6.22, 2.295, 5.695], [6.49, 9.203, 6.242], [7.465, 2.416, 8.011], [5.609, 8.139, 7.098], [10.259, 7.013, 10.037], [2.268, 9.375, 5.917], [1.471, 2.602, 9.898], [5.518, 10.246, 5.508], [3.97, 5.114, 22.936], [4.975, 8.732, 19.258], [6.455, 10.363, 21.169], [7.93, 3.363, 22.556], [2.853, 9.788, 19.092], [4.43, 3.482, 14.371], [7.708, 3.2, 17.673], [1.205, 3.36, 21.17], [3.972, 8.612, 22.933], [6.452, 3.364, 21.173], [9.177, 3.372, 20.968], [3.973, 1.613, 22.933], [-0.006, 3.479, 17.191], [5.34, 5.114, 21.463], [3.93, 10.365, 20.976], [4.906, 3.781, 17.08], [0.081, 5.163, 19.244], [1.205, 6.86, 21.172], [1.53, 1.608, 22.983], [9.225, 1.615, 22.922], [2.76, 5.111, 15.988], [0.091, 5.11, 21.455], [-0.324, 1.728, 19.307], [6.784, 8.614, 22.984], [1.53, 5.108, 22.985], [7.525, 0.282, 18.387], [2.514, 7.972, 18.508], [1.75, 0.894, 15.464], [0.936, 1.569, 17.195], [0.094, 8.609, 21.453], [3.926, 6.865, 20.978], [5.09, 1.702, 19.325], [9.153, 8.732, 17.304], [8.089, 5.226, 19.174], [6.671, 4.943, 17.724], [3.37, 9.018, 15.319], [6.474, 7.198, 15.601], [0.095, 1.609, 21.452], [6.785, 1.612, 22.983], [2.845, 5.22, 18.856], [8.155, 7.575, 14.579], [9.44, 10.276, 18.679], [4.086, 6.852, 18.827], [1.53, 8.611, 22.984], [9.606, 0.897, 16.829], [6.454, 6.863, 21.174], [1.207, 10.361, 21.167], [1.428, 4.89, 17.531], [5.083, 6.402, 17.136], [7.837, 6.614, 17.136], [9.223, 5.115, 22.929], [9.262, 3.52, 18.859], [9.225, 8.612, 22.924], [7.931, 6.861, 22.557], [3.925, 3.368, 20.978], [9.178, 6.864, 20.968], [6.783, 5.113, 22.986], [2.676, 3.359, 22.562], [7.931, 10.362, 22.554], [5.342, 1.612, 21.462], [9.181, 10.364, 20.968], [2.677, 10.359, 22.559], [-0.315, 8.504, 19.45], [9.318, 6.817, 18.677], [4.81, 6.397, 14.496], [5.685, 10.33, 17.689], [2.677, 6.859, 22.562], [5.343, 8.614, 21.461], [4.05, 3.322, 18.855], [5.329, 5.031, 19.354], [6.013, 1.082, 16.113], [9.679, 7.77, 15.77], [4.53, 4.876, 15.458], [0.073, 6.396, 16.968], [4.84, 1.598, 14.715], [1.115, 10.454, 18.331], [7.783, 1.526, 16.737], [2.322, 2.89, 17.941], [6.501, 4.994, 15.631], [3.689, 0.16, 17.643], [0.626, 8.91, 14.945], [6.065, 8.87, 16.452], [2.134, 9.863, 14.539], [2.097, 9.244, 12.717]]}, "run_times": ["melt and quench of 2 cells with the learned potential PET-MAD, 64 runs (156 atoms): 2,168 to 6,032 s each on 4 vCPUs (AMD EPYC, Intel Xeon).", "r²SCAN relaxation, 128 runs (156 atoms): 76 to 901 s each on 16 vCPUs (AMD EPYC, Intel Xeon).", "HSE06 single point, 4 runs (156 atoms): 387 to 695 s each on 16 vCPUs (AMD EPYC)."]}